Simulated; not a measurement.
{"formula": "Ba3CeVS6", "space_group": "R-3c", "property": "effective masses", "method": {"name": "r²SCAN+rVV10 without spin–orbit coupling or phonons, as the bare bands' conductivity masses, averaged over each edge's carriers at 300 K", "program": "The DFT code and BoltzTraP2 26.3.1", "known_error": "Our tests don't cover masses that fail their checks, or that are from a gap under 0.1 eV."}, "notes": ["The remaining notes are on the crystal's structure and ground state.", "r²SCAN leaves the 4f electron of trivalent Ce at the Fermi level, which can make an insulator a metal. A partly filled 4f shell has several states in r²SCAN, and a calculation can end in one that is up to 0.1 eV per atom above the lowest.", "Beside the open 4f shell of trivalent Ce, Eu or Yb, the gap in r²SCAN+rVV10 usually opens at the 4f levels, and was 4 to 8 times too narrow in our tests on five oxides.", "r²SCAN+rVV10 can choose the wrong magnetic order, or give one to a crystal that really has none."], "caution": "Some of these results are doubtful; see the notes after them.", "values": {"electron_mass_mₑ": null, "hole_mass_mₑ": null}, "structure": {"cell": {"a": 12.006, "c": 13.65}, "sites": [["Ba", "18e", 0.3767, 0, 0.25], ["Ce", "6a", 0, 0, 0.25], ["V", "6b", 0, 0, 0], ["S", "36f", 0.0244, 0.1785, 0.3879]], "relaxed_in": "r²SCAN+rVV10", "starting_structure": "a guess, made by putting other elements into another crystal's structure, and relaxing or resizing it with learned potentials"}, "ground_state": {"method": "r²SCAN+rVV10", "program": "dft", "energy_above_hull_meV_per_atom": 0, "magnetic_order": "ferromagnetic", "kind_of_order_is_decided_in_this_method": false}, "notes_on_the_results": {"notes": ["Carrier masses, by BoltzTraP2 on the DFT code's bands in r²SCAN+rVV10 without spin–orbit coupling, whose gap is 0.09 eV. They are averaged over the carriers in all of a band edge's valleys at 300 K, with one relaxation time. Below, k is in the reciprocal axes of the conventional cell. The figures in these notes are only a guide, and aren't given as values.", "Electrons, whose edge lies at a point near k = (0, 0, 1.03): 30.9 mₑ in the ab plane and 0.44 along c, with a harmonic mean of 1.28. Their band comes within 0.02 eV of that edge at the zone-boundary point k = (0.5, 0.5, 0), where the gap counts as direct. Their density-of-states mass, that of one band with both spins which would hold as many carriers as all their valleys do, is 3.73 mₑ. At the edge's own wavevector, the next band of its spin lies 0.17 eV higher. Among the states within 0.1 eV of the edge, that vertical distance falls to about 0.07 eV. The other spin's edge lies about 0.48 eV higher.", "Holes, whose edge lies at the zone-boundary point k = (0.5, 0.5, 0): 4.57 mₑ in the ab plane and 5.28 along c, with a harmonic mean of 4.79. Their density-of-states mass, that of one band with both spins which would hold as many carriers as all their valleys do, is 4.74 mₑ. At the edge's own wavevector, the next band of its spin lies 0.12 eV lower. Among the states within 0.1 eV of the edge, that vertical distance falls to zero. The other spin's edge lies about 1.19 eV lower.", "With a gap under 0.1 eV the masses are unsure, since a slight error in the levels could close it, or change a light mass greatly.", "The remaining notes are on the crystal's structure and ground state.", "The magnetic order is undecided, since the lowest states are too close to rank with confidence.", "The V ions lie on a symmetry axis and, by a rough count from the net moment, may have their d level partly filled, and no run started from a Jahn–Teller distortion that alternates from ion to ion. So r²SCAN+rVV10 could have missed a gap that needs such a distortion, or an order of the orbitals or charges."]}, "run_times": {"this_property": ["r²SCAN+rVV10 single point with band energies, 7 runs (22 atoms, 160 k-points, spin-polarised): from 36 s (bands at 16 k-points) to 4.0 min (bands at 320 k-points) on 16 vCPUs (Intel Xeon), summing to 12 min.", "BoltzTraP2, band interpolation and Boltzmann transport (22 atoms, 18 bands, 444 irreducible k-points): 12 s on 4 vCPUs (Intel Xeon).", "Together these used 3.3 vCPU-hours."]}}